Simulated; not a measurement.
{"film": "amorphous In–Ga oxide (In:Ga = 1:5)", "defect": "one added H", "method": "Plane-wave PAW DFT in VASP 6.6.1, with the potentials In_d, Ga_d_GW, Zn, O and H, at 450 eV, in a periodic amorphous cell of about 72 metal atoms, made self-consistent at the one k-point (¼, ¼, ¼). Each run begins with a rough one in PBEsol, which in a charged cell gives a BRMIX warning, as it starts from neutral atoms. Every run is a single point at a structure that r²SCAN relaxed in our DFT code, in a cell that a learned potential had quenched. A defect's structure is a minimum from a search about one site. It needn't be the lowest there, nor its charge the stable one. The cell has one defect for about 100 O, and a uniform background cancels any charge. Its O are matched to the perfect film's by the least movement, which also names any vacant site, and a distance from the defect is from the nearest of that site and its H. r²SCAN and LAK are meta-GGAs, and HSE06 is a screened hybrid. A shift is a core electron's binding energy, as XPS sees it, less its element's mean in the perfect cell. An initial-state shift has no hole, and is that of the depth of r²SCAN's 1s level, for the metals too. A shift with the hole comes from the cost in total energy of taking an electron from one atom's O 1s, In 3d, Ga 2p or Zn 2p shell and out of the cell, while the valence electrons relax, without spin, and the atoms and the other core electrons are held. That cost less the 1s level's depth is set against its mean over eight O, or two atoms of that metal, drawn at random from the perfect cell, and the difference is added to the initial-state shift. A defect's cell is aligned with the perfect one on the levels of the half of the atoms that lie furthest from the defect. The atoms described are any hydroxyl's O, the nearest metal to any H on metal and, where electrons are trapped, the nearby metal or pair of metals whose spheres gain most s electrons in r²SCAN. Beside an H, those must also match the metals that hold the electrons in our DFT code. If that leaves no O or no metal, the most changed one is added, which is that within 4 Å whose 1s level the defect moves most, up or down. In, Ga and Zn count as bonded to O within 2.65, 2.35 and 2.5 Å, and to H within 2.45, 2.2 and 2.25, and H to O within 1.3.", "film's_making": "The film is modelled by 8 cubic, periodic and stoichiometric cells of 180 atoms, with no surface and no hydrogen of their own. A learned potential cooled each from a melt, at 10 K/ps from 1,900 to 700 K, at no pressure. r²SCAN relaxed the cells to zero pressure, though a cube keeps a shear stress of about 1 GPa, and aged them: it put a vacancy (neutral, and +2) or a proton at each O, or a hydride beside each metal atom, relaxed, undid that and relaxed again, and kept any form that was over 0.04 eV lower with no O–O or metal–metal bond. A wider search can still find lower ones. A sputtered or ALD film isn't made so, and its structure may differ.", "known_errors": "An initial-state shift can have the wrong sign beside a defect: in our first 450 or so defects, r²SCAN's hole added 0.4 to 1.0 eV at a hydroxyl, and took 0.3 to 1.0 eV from a metal with trapped electrons, 0.2 ± 0.1 from a hydride's metal and 0.1 ± 0.2 from an O beside a vacancy. Beside a charged defect that was alone, with no free carriers, the shifts would be roughly 0.2 eV higher for each positive charge and lower for each negative one, which can be 100% of them, and that isn't added. The few drawn atoms leave the zero of the shifts with a hole unsure by about 0.04 eV, or 8% of a shift of 0.5 eV. In five defects' cells, a cutoff of 600 eV or four k-points moved r²SCAN's shifts by at most 0.01 eV, or 2% of their mean size. Between gases, such shifts were within about 5% of those of PySCF with all electrons, though each metal had only two or three gases. No larger cell was tried, and no second code has repeated a film.", "lab_check": "Against hydroxyls' measured O 1s shifts in eight crystalline hydroxides and oxyhydroxides, r²SCAN's were 14% (0.16 eV) off on average, mostly too small, which passes our bar of 25%. LAK's and HSE06's were 12% off. In amorphous InGaZnO₄, ZnGa₂O₄ and ZnAl₂O₄, seven separations of O 1s from a metal's line, less the same in that metal's own oxide, were 92% (0.23 eV) off in r²SCAN, which misses that bar, though the sources themselves scatter by 0.1 to 0.3 eV. The shifts of metal–metal bonds in GaSe and InSe had the right sign and were 33% too small, but are too few for a test. No shift at a vacancy or a hydride was checked.", "series": "XPS shifts: added H atoms in amorphous In–Ga oxide (In:Ga = 1:5)", "cell": {"name": "cell 5, site 128", "atoms_with_no_defect": "In12 Ga60 O108", "side_Å": 12.96, "film's_density_g/cm³": 5.5}, "charge": "+1", "hydrogen_is": "a hydroxyl", "atoms_within_4_Å_of_the_defect_or_described_below,_by_their_numbers_in_this_cell,_xyz_in_Å": "H 180: 0.00 0.00 0.00; O 152: -0.77 0.33 -0.50; O 175: 1.36 0.79 1.36; O 74: 2.10 -0.87 -0.56; Ga 27: -0.34 2.31 -0.54; Ga 37: -2.44 0.41 0.50; O 172: 1.11 2.03 -1.61; Ga 34: 2.82 0.86 0.06; In 3: 1.33 -0.91 2.50; O 176: -0.54 -1.74 2.36; O 179: -1.86 2.24 0.76; Ga 26: 1.58 -1.45 -2.18; O 91: -2.80 -1.44 0.32; O 128: -0.12 -2.07 -2.44; In 2: -1.80 -2.37 -1.23; O 126: 0.30 3.47 0.81; O 122: -0.69 -3.63 0.06; O 120: -2.43 -1.05 -2.75; Ga 66: -0.82 -0.84 -3.69; O 168: -3.66 0.95 -0.92; O 88: 1.33 -0.31 -3.65; O 169: -1.62 3.18 -1.71; Ga 21: -1.06 3.12 2.23; Ga 19: 0.73 1.88 -3.45", "about_this_form": ["The film doesn't go back once this defect is undone, so its changes include a lasting rearrangement."], "atoms": [{"line": "O 1s of atom 152", "is": "a hydroxyl's O", "neighbours_(and_how_many_O_each_metal_has)": "Ga at 1.94 Å (5 O), Ga at 2.02 Å (5 O); H at 0.974 Å", "from_the_defect_Å": 0.97, "in_the_perfect_film": "Ga at 1.88 Å (5 O), Ga at 2.01 Å (5 O), In at 2.23 Å (5 O), In at 2.65 Å (6 O)", "moved_from_there_Å": 0.59, "initial-state_shift_in_r²SCAN_eV": 0.64, "of_which_the_change_from_the_perfect_film_eV": 0.93, "shift_with_the_hole_eV": {"r²SCAN": 1.2, "LAK": 1.32, "HSE06": 1.2}}, {"line": "Ga 2p of atom 34", "is": "the most changed metal within 4 Å", "neighbours": "O at 1.88, 1.91, 1.95, 1.98 and 2.03 Å; nearest metal In at 3.05 Å", "from_the_defect_Å": 2.95, "in_the_perfect_film": "O at 1.84, 1.85, 1.93, 1.96 and 2.27 Å; nearest metal Ga at 3.04 Å", "moved_from_there_Å": 0.24, "initial-state_shift_in_r²SCAN_eV": -0.27, "of_which_the_change_from_the_perfect_film_eV": -0.3, "shift_with_the_hole_eV": {"r²SCAN": -0.31, "LAK": -0.29, "HSE06": -0.32}}], "other_atoms_within_4_Å": {"columns": "the atom (and its neighbours), its distance from the defect in Å, its initial-state shift in r²SCAN, and the change in that from the perfect film, in eV", "rows": ["O 175 (In2Ga, was In2Ga2) 2.08 -0.23 -0.54", "O 74 (InGa2, was In2Ga2) 2.34 -0.08 -0.52", "Ga 27 (5 O) 2.39 0.00 0.06", "Ga 37 (5 O) 2.52 0.01 0.21", "O 172 (InGa2) 2.82 -0.22 0.05", "In 3 (4 O, was 5 O) 2.97 0.63 0.07", "O 176 (InGa2) 2.98 0.22 0.22", "O 179 (Ga4) 3.01 0.27 -0.09", "Ga 26 (4 O) 3.06 -0.10 -0.16", "O 91 (InGa2) 3.16 -0.08 0.19", "O 128 (InGa2) 3.20 -0.16 0.06", "In 2 (5 O, was 6 O) 3.22 0.14 0.09", "O 126 (Ga3) 3.58 -0.10 0.23", "O 122 (In2Ga) 3.70 -0.19 -0.15", "O 120 (InGa2) 3.82 -0.22 0.01", "Ga 66 (5 O) 3.87 0.15 0.01", "O 168 (Ga4) 3.89 0.36 -0.04", "O 88 (Ga4, was Ga3) 3.89 0.64 0.20", "O 169 (Ga3, was Ga2) 3.96 0.36 1.02", "Ga 21 (5 O) 3.98 -0.04 -0.01", "Ga 19 (5 O, was 4 O) 4.00 0.32 0.11"]}, "initial-state_shifts_in_r²SCAN_of_the_cell's_107_O_other_than_a_hydroxyl's": {"mean_change_from_the_perfect_film_of_the_13_within_4_Å_eV": 0.05, "greatest_eV": {"here": 1.17, "at_the_same_sites_in_the_perfect_film": 0.7}, "number_over_+0.8_eV": {"here": 1, "at_the_same_sites_in_the_perfect_film": 0}}, "rough_addition_to_the_shifts_beside_the_defect_if_it_were_alone,_with_no_background_or_free_carriers,_as_a_point_charge_in_the_film's_calculated_static_permittivity_eV": 0.22, "mean_seconds_for_one_hole_on_16_vCPUs,_with_the_last_two_starting_from_r²SCAN's_orbitals": {"the start in PBEsol": 294, "r²SCAN": 434, "LAK": 512, "HSE06": 2824}, "run_times": ["r²SCAN ground state, with core levels and field gradients, in VASP, 2 runs (180 to 181 atoms): 736 to 738 s each on 16 vCPUs (AMD EPYC).", "single points with a core hole in r²SCAN, then LAK, then HSE06, in VASP, 2 runs (181 atoms): 3,940 to 4,188 s each on 16 vCPUs (AMD EPYC).", "LAK ground state, with core levels and field gradients, in VASP (181 atoms): 833 s on 16 vCPUs (Intel Xeon).", "HSE06 ground state, with core levels and field gradients, in VASP (181 atoms): 4,683 s on 16 vCPUs (AMD EPYC)."]}